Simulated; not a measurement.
{"formula": "Pb3MnCl8", "space_group": "C222", "property": "Bader charges", "method": {"name": "r²SCAN+U+rVV10 (U = 1.7 eV on Mn), with Bader's analysis of the density", "program": "our DFT code", "known_error": "In our tests on over 100 crystals, our DFT code's and VASP's mean charges of an element differed by 0.01 e in the median, and by about 0.3 e at most, in perchlorates, where our DFT code's match a calculation with all the electrons."}, "notes": ["A Bader charge is not an oxidation state: in a salt it's usually smaller, and in an alloy it also counts how the atoms share the space.", "Our own script averages the atoms' charges, and gives any maximum of the density on a bond between two like atoms of a non-metal or metalloid to those atoms.", "The values leave out spin–orbit coupling.", "The remaining notes are on the crystal's structure and ground state.", "In our tests on five chlorides and bromides, the gap in r²SCAN with a U was up to 1.5 eV too narrow.", "With spin–orbit coupling a gap in r²SCAN+U+rVV10 is usually too narrow, so it needn't be nearer the real one than the gap without.", "r²SCAN+U+rVV10 can choose the wrong magnetic order, or give one to a crystal that really has none."], "caution": "The crystal's structure or ground state is in some doubt; see the notes after the results.", "values": {"mean_charges_e": {"Pb": 1.34, "Mn": 1.45, "Cl": -0.68}, "mean_basin_volumes_Å3": {"Pb": 24.3, "Mn": 11.5, "Cl": 34.0}}, "structure": {"cell": {"a": 7.932, "b": 11.784, "c": 8.166}, "sites": [["Pb", "2a", 0, 0, 0], ["Pb", "4k", 0.25, 0.25, 0.7436], ["Mn", "2d", 0, 0, 0.5], ["Cl", "4g", 0, 0.2454, 0], ["Cl", "4h", 0, 0.2156, 0.5], ["Cl", "8l", 0.2295, 0.0048, 0.7227]], "relaxed_in": "r²SCAN+U+rVV10 (U = 1.7 eV on Mn)", "starting_structure": "a calculated one from the Alexandria database"}, "ground_state": {"method": "r²SCAN+U+rVV10", "program": "our DFT code", "energy_above_hull_meV_per_atom": 94, "magnetic_order": "ferromagnetic", "kind_of_order_is_decided_in_this_method": false}, "notes_on_the_results": {"notes": ["The basins leave out 7% of the cell, where the density is under 0.001 electrons per bohr³.", "The remaining notes are on the crystal's structure and ground state.", "The magnetic order is undecided, since the lowest states are too close to rank with confidence. The spins lie 7.1 Å or more apart and hardly couple, so they would be paramagnetic at all but the lowest temperatures."]}, "run_times": {"this_property": ["Our DFT code, r²SCAN+U+rVV10 single point with Bader charges (12 atoms, 128 k-points, spin-polarised): 51 s on 16 vCPUs (Intel Xeon)."]}}